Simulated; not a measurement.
{"formula": "NaBiMgSe3", "space_group": "P2_1/m", "property": "orbital make-up of the electronic states", "method": {"name": "r²SCAN+rVV10, with Löwdin's projections of the states", "program": "our DFT code", "known_error": "In our tests on 61 crystals, our DFT code and VASP agreed within 0.05 eV on a centre and 1 point on a share nine times in ten, but another choice of orbitals often changes a share by 10 to 60% of itself, and typically moves a centre by 0.1 eV, or by 0.3 for an early metal's d and 0.7 for a metal's p."}, "notes": ["Our DFT code projects the states on free atoms' orbitals, made orthogonal by Löwdin's method, and our own script averages over energy, so counts and shares are approximate.", "A shell's centre is the mean energy of the middle 80% of its filled states, over all its element's atoms, and its marks are the means around their 10% and 90% points. Its count includes its share of the bonds, so a formally empty shell has one too.", "Energies are from the valence-band top, and states are counted down to −17 eV. A shell may have gaps between its marks, so its centre is a mean and needn't be a level. Weight in a distant band can pull a mark far out, and the centre too.", "The shares of the highest filled and the lowest empty state are means over any states that are degenerate with them. Those within 0.3 eV can differ, since a flatter band nearby can outweigh that state.", "The rest of the states lies in shells that aren't named, such as most elements' outer s, or in no orbital, as between the atoms. Most metals' empty p shells aren't projected on, so their neighbours' counts and shares take in part of that weight.", "These states are calculated without spin–orbit coupling, which would split Bi 6p and Se 4p.", "The remaining notes are on the crystal's structure and ground state.", "Without spin–orbit coupling, the gap in r²SCAN+rVV10 of a compound of Pb, Bi or Po can be far wider than the real one, as it is in PbTe and Bi₂Te₃.", "With spin–orbit coupling a gap in r²SCAN+rVV10 is usually too narrow, so it needn't be nearer the real one than the gap without."], "caution": "The crystal's structure or ground state is in some doubt; see the notes after the results.", "values": {"filled_shells": {"Bi 6s": {"electrons_per_atom": 2.0, "centre_eV": -10.06, "lower_mark_eV": -13.4, "upper_mark_eV": -3.1}, "Bi 6p": {"electrons_per_atom": 2.3, "centre_eV": null, "lower_mark_eV": null, "upper_mark_eV": -1.9}, "Se 4p": {"electrons_per_atom": 5.0, "centre_eV": -2.0, "lower_mark_eV": -4.0, "upper_mark_eV": -0.6}}, "shares_within_0.3_eV_of_the_valence_band_top_percent": {"Se 4p": 86, "Bi 6s": 10, "Bi 6p": 1, "the rest": 2}, "shares_within_0.3_eV_of_the_conduction_band_bottom_percent": {"Bi 6p": 58, "Se 4p": 20, "the rest": 22}, "shares_of_the_highest_filled_state_percent": {"Se 4p": 87, "Bi 6s": 10, "the rest": 3}, "shares_of_the_lowest_empty_state_percent": {"Bi 6p": 63, "Se 4p": 16, "the rest": 21}}, "structure": {"cell": {"a": 7.086, "b": 4.064, "c": 10.07, "beta": 90.53}, "sites": [["Na", "2e", 0.0821, 0.25, 0.1829], ["Bi", "2e", 0.4093, 0.25, 0.8279], ["Mg", "2e", 0.7529, 0.25, 0.4939], ["Se", "2e", 0.0919, 0.25, 0.6444], ["Se", "2e", 0.421, 0.25, 0.351], ["Se", "2e", 0.7501, 0.25, 1.0029]], "relaxed_in": "r²SCAN+rVV10", "starting_structure": "a calculated one from the Alexandria database"}, "ground_state": {"method": "r²SCAN+rVV10", "program": "our DFT code", "energy_above_hull_meV_per_atom": 24, "magnetic_order": "none"}, "notes_on_the_results": {"notes": ["Part of Bi 6p lies far down, among the s bands, which pull its lower mark down to −11.0 eV, and can pull its centre too, which comes out at −4.00 eV, so neither is given as a value.", "The remaining notes are on the crystal's structure and ground state.", "The crystal's relaxation moved far from the starting structure."]}, "run_times": {"this_property": ["Our DFT code, r²SCAN+rVV10 single point with density of states (12 atoms, 72 k-points, 672-point k-mesh for the density of states): 25 s on 16 vCPUs (AMD EPYC)."]}}